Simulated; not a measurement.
{"step": "AlHBr2* → AlBr2* + H*", "face": "W(110)", "about": "Part of a network of reactions for the thermal atomic layer deposition of W on itself. The slab was cut from the crystal at rev-vdW-DF2's lattice (a = 3.172 Å), and is 6.7 Å thick, with its lowest 50% of atoms held. In rev-vdW-DF2's tests of this slab with Cl, CO and an adatom, a finer k-mesh than the energies' moved an energy of adsorption by up to 0.04 eV (2.1%), a wider cell (where the site was the same) by 0.010 eV (0.5%), and more held layers by 0.02 eV (0.8%), where the percentages are of those energies' mean size.", "method": "Plane-wave PAW DFT in our DFT code. rev-vdW-DF2 made the structures and vibrations, from starts that learned potentials proposed, and r²SCAN+rVV10, optB88-vdW and RPBE are single points on those structures. optB88-vdW is close kin to rev-vdW-DF2, so their agreement shows little, and RPBE has no dispersion, so it binds large fragments too weakly. A star marks what is adsorbed. Each fragment is alone in its cell on a clean face, where a film that grows is crowded and rough. Energies are electronic, with no zero-point energy unless they say so. The slab is W64, with its lowest 32 atoms held, in a cell of 1.14 nm² by 25 Å, with a dipole correction. Its k-mesh is 3×3 for structures and 3×3 for energies, which are extrapolated from a Gaussian smearing of 0.2 eV. Each energy had a search for lower electronic states. rev-vdW-DF2's also tested for a magnet, and the other methods have spin only where it found one. Wavenumbers are with the slab held still, so by the reduced mass the stretch of a bond to one of its atoms is too low, by up to about half where that atom is much the lighter. Reactants and products are each at their lowest found, and apart, from runs that aren't among those timed here. Free molecules and solids were relaxed in rev-vdW-DF2 too, in cells and meshes of their own, and each method has one cutoff for them and the slab. Atoms count as bonded within 1.22 times the sum of their covalent radii plus 0.1 Å, and hollows of different stacking aren't told apart.", "search": "The learned potential PET-MAD began 18 scans and 40 guesses with the bonds half made, and refined the lowest, which it also tried at 24 other places. Another learned potential climbed from 32 copies of the lowest tops. DFT tried 3 of the lowest paths, and a lower one may exist. Moves between sites and conformers are taken to be faster than the step. One calculator jumped between all these structures, which is the likely cause of any warning on its trajectory's energy.", "known_errors": ["Against 15 barriers of small molecules on Ru, Rh, Ir and NiAl, derived from measurements (three are those of functionals that match molecular beams, one of them RPBE), the mean absolute error was 0.41 eV (46% of the mean size) in rev-vdW-DF2, 0.50 (55%) in r²SCAN+rVV10, 0.35 (39%) in optB88-vdW and 0.16 (18%) in RPBE. On average rev-vdW-DF2 put the 7 from the gas 0.56 eV (77%) too low, the 5 splittings on the surface 0.29 eV (31%) too low and the 3 recombinations 0.28 eV (22%) too high. In rev-vdW-DF2, 29 differences between them of over 0.2 eV (0.87 on average) were 58% off, and 86% had the right sign. So rev-vdW-DF2 missed our pass mark (0.2 eV and 25%, with differences under 50% off and 85% right in sign). RPBE met it. Trends between faces are barely tested. No measured case had a halogen, a precursor or a large ligand, or was on Mo or a silicide.", "In all 26 whole reactions that were checked against tabulated enthalpies (of metal halides, carbonyls and RuO₄), all four methods put the way from the gaseous precursor to the film too far uphill, by a mean 1.6 to 1.9 eV a molecule (47% to 57% of the mean size). Their spread doesn't show this error, and how it's shared among the steps is unknown.", "A random 162 steps were searched again on PET-MAD alone, about three times as hard and from another seed. In rev-vdW-DF2 its top was over 0.1 eV lower (about 14% of a typical barrier) in 24, and that much higher in 11. Only 10 of the lower ones were converged saddles that lead to the products, and those were at most 0.5 eV lower.", "As a test of the program alone, VASP made r²SCAN+rVV10 single points on the same structures for 1099 steps of smaller fragments without spin. Its barriers differed from our DFT code's by a mean 0.004 eV (0.6% of their mean size), and by at most 0.03."], "outcome": "The top is a saddle that was converged on DFT's forces, with a negative curvature along its mode. DFT relaxations from its two sides gave the structures before and after it. Those could stop at 0.05 eV/Å, so either may be a shelf and no true minimum.", "top_above_the_reactants_eV": {"rev-vdW-DF2": 0.21, "r²SCAN+rVV10": 0.19, "optB88-vdW": 0.23, "RPBE": 0.22, "range": "0.04 eV, 19% of their mean size (0.04 eV without RPBE)"}, "top_above_the_free_molecule_eV": {"rev-vdW-DF2": -2.78, "r²SCAN+rVV10": -3.18, "optB88-vdW": -2.67, "RPBE": -1.81, "range": "1.37 eV, 52% of their mean size (0.51 eV without RPBE)", "signs": "agree"}, "reaction_energy_eV": {"rev-vdW-DF2": -0.41, "r²SCAN+rVV10": -0.53, "optB88-vdW": -0.33, "RPBE": -0.47, "range": "0.20 eV, 46% of their mean size (0.20 eV without RPBE)", "signs": "agree"}, "rates": {"about": "By transition-state theory, at kT/h over the highest in free energy of the top and the two sides, with no tunnelling, diffusion or count of equivalent paths. Where two fragments meet, a constant is per site, and is to be multiplied by both coverages. The adsorbate's atoms vibrate harmonically on a rigid slab, with imaginary modes and those under 50 cm⁻¹ raised to that, which understates the entropy of what is loosely bound.", "°C": [200, 300, 400], "forward": {"rev-vdW-DF2_zero_point_change_to_the_top_eV": -0.07, "rev-vdW-DF2_prefactor_over_the_top_at_300_°C_per_s": "1.4e+13", "log10_rate_constant_per_s": {"rev-vdW-DF2": [11.6, 11.9, 12.2], "r²SCAN+rVV10": [11.8, 12.1, 12.3], "optB88-vdW": [11.3, 11.7, 12.0], "RPBE": [11.5, 11.9, 12.1], "range": [0.5, 0.4, 0.3], "range_without_RPBE": [0.5, 0.4, 0.3]}}, "backward": {"rev-vdW-DF2_zero_point_change_to_the_top_eV": -0.05, "rev-vdW-DF2_prefactor_over_the_top_at_300_°C_per_s": "1.4e+13", "log10_rate_constant_per_s": {"rev-vdW-DF2": [7.0, 8.1, 8.9], "r²SCAN+rVV10": [5.9, 7.3, 8.2], "optB88-vdW": [7.6, 8.6, 9.3], "RPBE": [6.2, 7.5, 8.4], "range": [1.7, 1.3, 1.1], "range_without_RPBE": [1.7, 1.3, 1.1]}}, "from_the_gas": {"about": "Of an ideal gas that is trapped at every collision, and then either leaves or takes this step, on 15 sites a nm².", "collisions_per_site_and_s_at_10_Pa": [5900.0, 5400.0, 4900.0], "log10_chance_per_collision": {"rev-vdW-DF2": [0.0, 0.0, 0.0], "r²SCAN+rVV10": [0.0, 0.0, 0.0], "optB88-vdW": [0.0, 0.0, 0.0], "RPBE": [0.0, 0.0, 0.0], "range": [0.0, 0.0, 0.0], "range_without_RPBE": [0.0, 0.0, 0.0]}}}, "in_rev-vdW-DF2": {"apart": {"AlHBr2*": "Al to 4 W; Br to 1 W (×2); H to 1 W", "AlBr2*": "Al to 3 W; Br to 3 W", "H*": "H to 3 W"}, "along_the_path": {"before": {"eV_against_the_top_on_the_structures_mesh": -0.12, "parting_Al1–H4_Å": 1.77, "bonded": "Al to 3 W; Br to 1 W (×2); H to 1 W"}, "top": {"eV_against_the_top_on_the_structures_mesh": 0.0, "parting_Al1–H4_Å": 2.16, "bonded": "Al to 3 W; Br to 1 W (×2); H to 1 W"}, "after": {"eV_against_the_top_on_the_structures_mesh": -0.19, "parting_Al1–H4_Å": 2.86, "bonded": "Al to 3 W; Br to 1 W (×2); H to 2 W"}}, "at_the_top": {"bonds_to_the_slab_Å": {"Al1–W(s)": [2.52, 2.82, 2.82], "Br2–W(s)": [2.94], "Br3–W(s)": [2.92], "H4–W(s)": [1.83]}, "own_bonds_Å": {"Al1–Br2": 2.36, "Al1–Br3": 2.35}, "bader_charge_e": -0.14, "bader_charges_e": {"Al1": 1.69, "Br2": -0.7, "Br3": -0.7, "H4": -0.43}, "work_function_eV": {"clean": 5.02, "with_it": 4.72}, "d_band_centre_of_the_bonded_atoms_when_clean_eV": 0.0, "largest_move_of_a_slab_atom_Å": 0.09, "wavenumbers_cm-1": "616i 31 38 50 72 75 109 195 367 374 376 1551", "structure_Å": "Al1 0.00 0.00 2.15; Br2 -0.22 -2.19 2.98; Br3 1.91 1.11 2.96; H4 -1.43 1.54 1.67; W(s) -0.20 -1.88 0.06; W(s) -1.12 0.79 0.03; W(s) 1.71 0.79 0.05"}}, "notes": ["No barrier was sought between the gas and its adsorbed state."], "doubts": ["Some of these results are doubtful; see the notes after them."], "notes_on_the_results": {"doubts": ["AlBr2* is 0.36 eV higher in rev-vdW-DF2 in the lowest pose found with no bond past the usual limit."]}, "run_times": ["a search for a fragment's poses with the learned potential PET-MAD (68 atoms): 287 s on 16 vCPUs (AMD EPYC).", "a search for a step's saddles with the learned potential PET-MAD (68 atoms): 613 s on 16 vCPUs (Intel Xeon).", "rev-vdW-DF2 search for a saddle and its ends in our DFT code, with the learned potential PET-MAD choosing the steps, 2 runs (68 atoms): 796 to 4,181 s each on 16 vCPUs (AMD EPYC).", "rev-vdW-DF2 relaxation of a slab in our DFT code (64 atoms): 78 s on 16 vCPUs (Intel Xeon).", "rev-vdW-DF2 single point on a slab in our DFT code, with a search for lower electronic states, 3 runs (64 to 68 atoms): 122 to 580 s each on 16 vCPUs (AMD EPYC, Intel Xeon).", "r²SCAN+rVV10 single point on a slab in our DFT code, with a search for lower electronic states, 2 runs (64 to 68 atoms): 151 to 176 s each on 16 vCPUs (AMD EPYC).", "optB88-vdW single point on a slab in our DFT code, with a search for lower electronic states, 2 runs (64 to 68 atoms): 45 to 171 s each on 16 vCPUs (AMD EPYC, Intel Xeon).", "RPBE single point on a slab in our DFT code, with a search for lower electronic states, 2 runs (64 to 68 atoms): 29 to 43 s each on 16 vCPUs (AMD EPYC).", "searches for saddles and their ends with a learned potential, and not DFT (68 atoms): 21 s on one shared H100.", "rev-vdW-DF2 force constants of an adsorbate by finite differences in our DFT code (68 atoms): 624 s on 16 vCPUs (AMD EPYC)."]}